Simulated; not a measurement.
{"formula": "Pd3PtSi2", "space_group": "Pmc2_1", "property": "relaxed structure and formation energy", "method": {"name": "r²SCAN", "program": "our DFT code", "known_error": "On alloys and other crystals with few anions or none in our tests, it missed measured formation enthalpies by 0.05 eV per atom and volumes by 1.5% on average. Its competing phases and elements may have used any of our builds. Put on one zero, their energies agreed within 0.13 meV per atom in nine of ten, but about one magnetic run in fifty ended in another state."}, "notes": ["A learned potential took the relaxation's first steps, and DFT finished it. No distortion of lower symmetry was looked for, except any that an order of spins or orbitals brings, so the crystal may be unstable against one.", "The values with spin–orbit coupling rest on a further run, with no atom moved. All the others leave it out. In our tests on six compounds, our DFT code and VASP differed by 0.01 eV per atom on average in the coupling's effect on the formation energy.", "The hull is built from a list of measured and predicted phases of these elements, in the same method. Most of those were relaxed by a learned potential and then loosely by DFT, which in a few left the potential's cell as it was.", "In our tests the cohesive energies of 22 transition metals missed by 0.4 eV per atom on average, and a compound carries its elements' errors in proportion.", "The states at the Fermi level are averaged over about 0.1 eV.", "A label such as Pd1 counts that element's sites, in the structure's order.", "The formation energy is relative to fcc Pd (ferromagnetic in r²SCAN, unlike the real metal; the moments lower that metal by about 10 meV per Pd atom), fcc Pt and diamond Si.", "Our list of phases has no other structure of this formula, so none was compared."], "structure": {"cell": {"a": 3.707, "b": 7.323, "c": 6.306}, "sites": [["Pd", "2a", 0, 0.0863, 0], ["Pd", "2a", 0, 0.3229, 0.3979], ["Pd", "2b", 0.5, 0.1777, 0.6714], ["Pt", "2b", 0.5, 0.3993, 0.0603], ["Si", "2a", 0, 0.3735, 0.7881], ["Si", "2b", 0.5, 0.127, 0.2848]], "relaxed_in": "r²SCAN", "before_relaxation": {"source": "a calculated one from the Alexandria database", "space_group": "Pmc2_1", "cell": {"a": 3.714, "b": 7.417, "c": 6.359}, "sites": [["Pd", "2a", 0, 0.0862, 0], ["Pd", "2a", 0, 0.3239, 0.399], ["Pd", "2b", 0.5, 0.177, 0.6715], ["Pt", "2b", 0.5, 0.4, 0.0624], ["Si", "2a", 0, 0.3737, 0.7883], ["Si", "2b", 0.5, 0.1266, 0.2852]]}}, "values": {"formation_energy_eV_per_atom": -0.664, "energy_above_hull_meV_per_atom": 51, "cohesive_energy_eV_per_atom": 5.22, "band_gap_eV": 0.0, "states_at_fermi_level_per_eV_per_atom": 0.18, "unenhanced_sommerfeld_coefficient_mJ_per_K2_per_mol_of_atoms": 0.42, "density_g_per_cm3": 11.07, "volume_Å3_per_atom": 14.26, "magnetic_order": "none", "formation_energy_with_spin_orbit_eV_per_atom": -0.648, "band_gap_with_spin_orbit_eV": 0.0, "states_at_fermi_level_with_spin_orbit_per_eV_per_atom": 0.18, "dimensions_of_bonding": 3, "is_polar": true, "nearest_neighbours_Å": {"Pd–Si": 2.33, "Pt–Si": 2.45}, "neighbours": {"Pd1": "5 Si (1 at 2.49, 2 at 2.60 and 2 at 2.78 Å), 6 Pd at 2.86 to 3.06 Å and 2 Pt at 2.97 Å", "Pd2": "4 Si (1 at 2.33, 2 at 2.45 and 1 at 2.49 Å), 4 Pd (2 at 2.75, 1 at 3.05 and 1 at 3.06 Å) and 4 Pt (2 at 2.88 and 2 at 2.94 Å) [distorted cuboctahedron]", "Pd3": "4 Si (1 at 2.34, 2 at 2.46 and 1 at 2.47 Å), 6 Pd (2 at 2.75, 2 at 2.86 and 2 at 2.89 Å) and 2 Pt at 2.94 and 3.18 Å [distorted cuboctahedron]", "Pt": "5 Si (1 at 2.45, 2 at 2.53 and 2 at 2.88 Å) and 8 Pd at 2.88 to 3.18 Å", "Si1": "5 Pd (1 at 2.33, 2 at 2.46 and 2 at 2.49 Å) and 4 Pt (2 at 2.53 and 2 at 2.88 Å)", "Si2": "8 Pd at 2.34 to 2.78 Å and 1 Pt at 2.45 Å"}, "shortest_distances_of_other_pairs_Å": {"Pt–Pt": 3.48, "Si–Si": 3.66}, "lowest_mixture_of_other_formulas": [{"formula": "Pd2Si", "space_group": "P-62m", "share_of_atoms": 0.5, "formation_energy_eV_per_atom": -0.683, "structure_is_from": "the Materials Project"}, {"formula": "PdPtSi", "space_group": "Pnma", "share_of_atoms": 0.5, "formation_energy_eV_per_atom": -0.748, "structure_is_by_analogy": true}], "energy_above_that_mixture_meV_per_atom": 51}, "notes_on_the_results": {"notes": ["The relaxed crystal is itself among the listed phases, one from Alexandria.", "No lower state came from starting with parallel spins.", "Its electrons could fill whole bands, but these overlap the next by at least 0.80 eV."]}, "run_times": {"relaxation_and_ground_state": ["The learned potential PET-MAD, first guess at the structure, which DFT may not use (12 atoms): 11 s on 4 vCPUs (AMD EPYC).", "Our DFT code, r²SCAN single point, 5 runs (12 atoms): from 12 s (200 k-points, light settings) to 29 s (500 k-points) on 4 vCPUs (AMD EPYC), summing to 98 s.", "Our DFT code, r²SCAN relaxation (12 atoms, 224 k-points, 6 steps): 17 s on 16 vCPUs (AMD EPYC).", "Our DFT code, r²SCAN single point with band energies (12 atoms, 270 k-points, bands at 246 k-points): 23 s on 16 vCPUs (AMD EPYC).", "Our DFT code, r²SCAN single point with density of states (12 atoms, 108 k-points, 864-point k-mesh for the density of states): 16 s on 16 vCPUs (AMD EPYC).", "Our DFT code, r²SCAN+SOC single point with density of states (12 atoms, 108 k-points, 864-point k-mesh for the density of states): 41 s on 16 vCPUs (AMD EPYC).", "Together these used 33 vCPU-minutes."]}}